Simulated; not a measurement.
{"formula": "CuAgGa", "space_group": "P4/nmm", "property": "Bader charges", "method": {"name": "r²SCAN, with Bader's analysis of the density", "program": "our DFT code", "known_error": "In our tests on over 100 crystals, our DFT code's and VASP's mean charges of an element differed by 0.01 e in the median, and by about 0.3 e at most, in perchlorates, where our DFT code's match a calculation with all the electrons."}, "notes": ["A Bader charge is not an oxidation state: in a salt it's usually smaller, and in an alloy it also counts how the atoms share the space.", "Our own script averages the atoms' charges, and gives any maximum of the density on a bond between two like atoms of a non-metal or metalloid to those atoms.", "Electrons between the atoms, as in an electride, count as an atom's unless the density has a maximum there."], "structure": {"origin_choice": 2, "cell": {"a": 2.98, "c": 9.923}, "sites": [["Cu", "2c", 0.25, 0.25, 0.0684], ["Ag", "2c", 0.25, 0.25, 0.3975], ["Ga", "2c", 0.25, 0.25, 0.7886]], "relaxed_in": "r²SCAN", "starting_structure": "a calculated one from the Alexandria database"}, "values": {"mean_charges_e": {"Cu": -0.11, "Ag": -0.09, "Ga": 0.2}, "mean_basin_volumes_Å3": {"Cu": 12.3, "Ag": 17.6, "Ga": 14.2}}, "ground_state": {"method": "r²SCAN", "program": "our DFT code", "energy_above_hull_meV_per_atom": 68, "magnetic_order": "none"}, "run_times": {"this_property": ["Our DFT code, r²SCAN single point with Bader charges (6 atoms, 972 k-points): 11 s on 4 vCPUs (AMD EPYC)."]}}